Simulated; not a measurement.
{"formula": "BaLaSi", "space_group": "Pnma", "property": "Bader charges", "method": {"name": "r²SCAN, with Bader's analysis of the density", "program": "our DFT code", "known_error": "In our tests on over 100 crystals, our DFT code's and VASP's mean charges of an element differed by 0.01 e in the median, and by about 0.3 e at most, in perchlorates, where our DFT code's match a calculation with all the electrons."}, "notes": ["A Bader charge is not an oxidation state: in a salt it's usually smaller, and in an alloy it also counts how the atoms share the space.", "Our own script averages the atoms' charges, and gives any maximum of the density on a bond between two like atoms of a non-metal or metalloid to those atoms.", "Electrons between the atoms, as in an electride, count as an atom's unless the density has a maximum there.", "The remaining notes are on the crystal's structure and ground state.", "r²SCAN can give a metal moments that are too large, or that the real one lacks, and can choose the wrong order."], "values": {"mean_charges_e": {"Ba": 0.97, "La": 1.1, "Si": -2.07}, "mean_basin_volumes_Å3": {"Ba": 31.9, "La": 28.4, "Si": 41.3}}, "structure": {"cell": {"a": 8.91, "b": 5.261, "c": 8.671}, "sites": [["Ba", "4c", 0.0153, 0.25, 0.1777], ["La", "4c", 0.1535, 0.25, 0.5998], ["Si", "4c", 0.3031, 0.25, 0.921]], "relaxed_in": "r²SCAN", "starting_structure": "a calculated one from the Alexandria database"}, "ground_state": {"method": "r²SCAN", "program": "our DFT code", "energy_above_hull_meV_per_atom": 49, "magnetic_order": "ferromagnetic"}, "run_times": {"this_property": ["Our DFT code, r²SCAN single point with Bader charges (12 atoms, 224 k-points, spin-polarised): 31 s on 16 vCPUs (AMD EPYC)."]}}